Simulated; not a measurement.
{"step": "CH3CH(CH)NC(CH3)NCH(CH)CH3* + O* → CH3CH(C)NC(CH3)NCH(CH)CH3* + OH*", "face": "Co(0001)", "about": "Part of a network of reactions for the thermal atomic layer deposition of Co on itself. The slab was cut from the crystal at rev-vdW-DF2's lattice (a = 2.478, c = 4.003 Å), and is 6.0 Å thick, with its lowest 50% of atoms held. It's a magnet in rev-vdW-DF2, with up to 1.7 μB on an atom, and the learned potentials that proposed its structures take no spin. In rev-vdW-DF2's tests of this slab with Cl, CO and an adatom, a finer k-mesh than the energies' moved an energy of adsorption by up to 0.02 eV (1.2%), a wider cell (where the site was the same) by 0.01 eV (0.7%), and more held layers by 0.02 eV (0.9%), where the percentages are of those energies' mean size. r²SCAN+rVV10 makes the clean slab a stronger magnet than rev-vdW-DF2 does (1.80 μB an atom against 1.67), and can stand apart on it: counted from CH₄ and H₂, it puts a C atom 0.67 eV higher, against at most 0.13 on the pure metals without spin.", "method": "Plane-wave PAW DFT in our DFT code. rev-vdW-DF2 made the structures and vibrations, from starts that learned potentials proposed, and r²SCAN+rVV10, optB88-vdW and RPBE are single points on those structures. optB88-vdW is close kin to rev-vdW-DF2, so their agreement shows little, and RPBE has no dispersion, so it binds large fragments too weakly. A star marks what is adsorbed. Each fragment is alone in its cell on a clean face, where a film that grows is crowded and rough. Energies are electronic, with no zero-point energy unless they say so. The slab is Co100, with its lowest 50 atoms held, in a cell of 1.33 nm² by 22.5 Å, with a dipole correction. Its k-mesh is 2×2 shifted for structures and 2×2 shifted for energies, which are extrapolated from a Gaussian smearing of 0.2 eV. Each energy had a search for lower electronic states. rev-vdW-DF2's also tested for a magnet, and the other methods have spin only where it found one. Wavenumbers are with the slab held still, so by the reduced mass the stretch of a bond to one of its atoms is too low, by up to about half where that atom is much the lighter. Reactants and products are each at their lowest found, and apart, from runs that aren't among those timed here. Atoms count as bonded within 1.22 times the sum of their covalent radii plus 0.1 Å, and hollows of different stacking aren't told apart.", "search": "The learned potential PET-MAD began 18 scans and 40 guesses with the bonds half made, and refined the lowest, which it also tried at 24 other places. Another learned potential climbed from 32 copies of the lowest tops. DFT tried 4 of the lowest paths, and a lower one may exist. Moves between sites and conformers are taken to be faster than the step. One calculator jumped between all these structures, which is the likely cause of any warning on its trajectory's energy.", "known_errors": ["Against 15 barriers of small molecules on Ru, Rh, Ir and NiAl, derived from measurements (three are those of functionals that match molecular beams, one of them RPBE), the mean absolute error was 0.41 eV (46% of the mean size) in rev-vdW-DF2, 0.50 (55%) in r²SCAN+rVV10, 0.35 (39%) in optB88-vdW and 0.16 (18%) in RPBE. On average rev-vdW-DF2 put the 7 from the gas 0.56 eV (77%) too low, the 5 splittings on the surface 0.29 eV (31%) too low and the 3 recombinations 0.28 eV (22%) too high. In rev-vdW-DF2, 29 differences between them of over 0.2 eV (0.87 on average) were 58% off, and 86% had the right sign. So rev-vdW-DF2 missed our pass mark (0.2 eV and 25%, with differences under 50% off and 85% right in sign). RPBE met it. Trends between faces are barely tested. No measured case had a halogen, a precursor or a large ligand, or was on Mo or a silicide.", "A random 162 steps were searched again on PET-MAD alone, about three times as hard and from another seed. In rev-vdW-DF2 its top was over 0.1 eV lower (about 14% of a typical barrier) in 24, and that much higher in 11. Only 10 of the lower ones were converged saddles that lead to the products, and those were at most 0.5 eV lower.", "As a test of the program alone, VASP made r²SCAN+rVV10 single points on the same structures for 1099 steps of smaller fragments without spin. Its barriers differed from our DFT code's by a mean 0.004 eV (0.6% of their mean size), and by at most 0.03."], "outcome": "The top is a saddle that was converged on DFT's forces, with a negative curvature along its mode. DFT relaxations from its two sides gave the structures before and after it. Those could stop at 0.05 eV/Å, so either may be a shelf and no true minimum.", "top_above_the_reactants_eV": {"rev-vdW-DF2": 1.38, "r²SCAN+rVV10": 1.63, "optB88-vdW": 1.42, "RPBE": 1.3, "range": "0.33 eV, 23% of their mean size (0.25 eV without RPBE)"}, "reaction_energy_eV": {"rev-vdW-DF2": 0.22, "r²SCAN+rVV10": 0.6, "optB88-vdW": 0.2, "RPBE": 0.11, "range": "0.49 eV, 173% of their mean size (0.40 eV without RPBE)", "signs": "agree"}, "rates": {"about": "By transition-state theory, at kT/h over the highest in free energy of the top and the two sides, with no tunnelling, diffusion or count of equivalent paths. Where two fragments meet, a constant is per site, and is to be multiplied by both coverages. The adsorbate's atoms vibrate harmonically on a rigid slab, with imaginary modes and those under 50 cm⁻¹ raised to that, which understates the entropy of what is loosely bound.", "°C": [200, 300, 400], "forward": {"rev-vdW-DF2_zero_point_change_to_the_top_eV": -0.13, "rev-vdW-DF2_prefactor_over_the_top_at_300_°C_per_s": "1.4e+13", "log10_rate_constant_per_s": {"rev-vdW-DF2": [-0.3, 2.1, 3.8], "r²SCAN+rVV10": [-2.9, 0.0, 2.0], "optB88-vdW": [-0.6, 1.8, 3.5], "RPBE": [0.6, 2.8, 4.4], "range": [3.5, 2.8, 2.4], "range_without_RPBE": [2.6, 2.1, 1.8]}}, "backward": {"rev-vdW-DF2_zero_point_change_to_the_top_eV": -0.15, "rev-vdW-DF2_prefactor_over_the_top_at_300_°C_per_s": "6.7e+12", "log10_rate_constant_per_s": {"rev-vdW-DF2": [2.1, 4.0, 5.3], "r²SCAN+rVV10": [3.5, 5.1, 6.3], "optB88-vdW": [1.5, 3.5, 4.9], "RPBE": [1.7, 3.7, 5.1], "range": [2.0, 1.6, 1.4], "range_without_RPBE": [2.0, 1.6, 1.4]}}}, "in_rev-vdW-DF2": {"apart": {"CH3CH(CH)NC(CH3)NCH(CH)CH3*": "C to 3 Co (×2); N to 1 Co (×2)", "O*": "O to 3 Co", "CH3CH(C)NC(CH3)NCH(CH)CH3*": "C to 3 Co (×2); N to 1 Co (×2)", "OH*": "O to 3 Co"}, "along_the_path": {"before": {"eV_against_the_top_on_the_structures_mesh": -0.7, "parting_C1–H2_Å": 1.1, "forming_H2–O24_Å": 2.21, "bonded": "C to 2 Co; N to 2 Co; N to 1 Co; C to 3 Co; H to 1 Co; O to 3 Co"}, "top": {"eV_against_the_top_on_the_structures_mesh": 0.0, "parting_C1–H2_Å": 1.4, "forming_H2–O24_Å": 1.29, "bonded": "C to 3 Co (×2); H to 1 Co (×2); N to 1 Co (×2); O to 3 Co"}, "after": {"eV_against_the_top_on_the_structures_mesh": -0.94, "parting_C1–H2_Å": 3.9, "forming_H2–O24_Å": 0.97, "bonded": "C to 3 Co (×2); N to 1 Co (×2); O to 3 Co"}}, "at_the_top": {"bonds_to_the_slab_Å": {"C1–Co(s)": [1.86, 1.95, 1.99], "H2–Co(s)": [1.79], "N9–Co(s)": [1.91], "N15–Co(s)": [1.96], "C18–Co(s)": [1.94, 1.97, 2.02], "H19–Co(s)": [1.84], "O24–Co(s)": [1.9, 1.9, 2.17]}, "own_bonds_Å": {"C1–H2": 1.4, "C1–C3": 1.53, "C3–C5": 1.53, "C3–N9": 1.46, "N9–C10": 1.33, "C10–C11": 1.51, "C10–N15": 1.33, "N15–C16": 1.48, "C16–C18": 1.53, "C18–H19": 1.15, "C16–C20": 1.54}, "bader_charge_e": -2.02, "bader_charges_e": {"C1": -0.61, "C3": 0.37, "C5": 0.02, "N9": -1.11, "C10": 1.03, "C11": 0.02, "N15": -1.1, "C16": 0.36, "C18": -0.49, "C20": 0.01, "O24": -0.99}, "work_function_eV": {"clean": 5.22, "with_it": 4.08}, "d_band_centre_of_the_bonded_atoms_when_clean_eV": -1.39, "moment_of_the_cell_μB": {"clean": 165.6, "with_it": 162.71}, "largest_move_of_a_slab_atom_Å": 0.21, "wavenumbers_cm-1": "1510i 68 82 111 115 134 160 170 203 209 225 238 255 287 291 338 341 384 418 459 471 489 493 522 543 565 595 646 681 789 825 833 901 924 956 996 1005 1015 1026 1037 1080 1081 1134 1220 1224 1248 1263 1288 1342 1346 1353 1389 1396 1408 1421 1425 1427 1428 1442 1457 2434 2858 2867 2913 2928 2953 2989 2998 3009 3013 3017 3073", "structure_Å": "C1 0.00 0.00 1.34; H2 -0.75 -1.15 1.61; C3 0.20 0.80 2.62; H4 -0.59 0.55 3.36; C5 1.57 0.60 3.27; H6 2.37 0.91 2.57; H7 1.67 1.17 4.20; H8 1.72 -0.47 3.49; N9 -0.03 2.12 2.04; C10 -0.47 3.20 2.69; C11 -0.21 3.32 4.17; H12 0.86 3.54 4.34; H13 -0.44 2.37 4.68; H14 -0.80 4.10 4.64; N15 -1.06 4.14 1.96; C16 -1.38 5.47 2.52; H17 -0.58 5.79 3.21; C18 -1.42 6.45 1.35; H19 -1.47 7.50 1.82; C20 -2.72 5.47 3.28; H21 -3.52 5.09 2.63; H22 -2.98 6.49 3.59; H23 -2.68 4.83 4.18; O24 -1.34 -2.28 1.36; Co(s) -1.42 -0.54 0.06; Co(s) 1.16 -0.62 0.02; Co(s) -0.15 1.59 0.21; Co(s) -1.43 3.73 0.08; Co(s) -2.67 5.86 -0.02; Co(s) -0.11 5.85 0.01; Co(s) -1.38 8.00 0.05; Co(s) -2.65 -2.76 0.08; Co(s) -0.09 -2.83 0.03"}}, "notes": ["Whatever has over nine atoms other than H is in a wider cell than the rest. Each energy is taken against its own cell's clean slab."], "doubts": ["Some of these results are doubtful; see the notes after them."], "notes_on_the_results": {"doubts": ["CH3CH(CH)NC(CH3)NCH(CH)CH3* changes the cell's moment by -2.1 μB in rev-vdW-DF2, but by +0.8 in r²SCAN+rVV10, so their magnetic states may differ.", "CH3CH(C)NC(CH3)NCH(CH)CH3* changes the cell's moment by -3.9 μB in rev-vdW-DF2, but by +0.6 in r²SCAN+rVV10, so their magnetic states may differ.", "The top changes the cell's moment by -2.9 μB in rev-vdW-DF2, but by +1.7 in r²SCAN+rVV10, so their magnetic states may differ."]}, "run_times": ["a search for a fragment's poses with the learned potential PET-MAD (123 atoms): 1,139 s on 16 vCPUs (AMD EPYC).", "a search for a step's saddles with the learned potential PET-MAD (124 atoms): 4,020 s on 16 vCPUs (Intel Xeon).", "rev-vdW-DF2 search for a saddle and its ends in our DFT code, with the learned potential PET-MAD choosing the steps, 2 runs (124 atoms): 1,949 to 7,953 s each on 16 vCPUs (AMD EPYC, Intel Xeon).", "rev-vdW-DF2 relaxation of a slab in our DFT code (100 atoms): 225 s on 16 vCPUs (AMD EPYC).", "rev-vdW-DF2 single point on a slab in our DFT code, with a search for lower electronic states, 3 runs (100 to 124 atoms): 259 to 378 s each on 16 vCPUs (AMD EPYC).", "r²SCAN+rVV10 single point on a slab in our DFT code, with a search for lower electronic states, 2 runs (100 to 124 atoms): 455 to 545 s each on 16 vCPUs (AMD EPYC).", "optB88-vdW single point on a slab in our DFT code, with a search for lower electronic states, 2 runs (100 to 124 atoms): 285 to 616 s each on 16 vCPUs (AMD EPYC, Intel Xeon).", "RPBE single point on a slab in our DFT code, with a search for lower electronic states, 2 runs (100 to 124 atoms): 279 to 281 s each on 16 vCPUs (AMD EPYC).", "searches for saddles and their ends with a learned potential, and not DFT (124 atoms): 13 s on one shared H100.", "rev-vdW-DF2 force constants of an adsorbate by finite differences in our DFT code, 4 runs (124 atoms): 1,610 to 2,522 s each on 16 vCPUs (AMD EPYC, Intel Xeon)."]}